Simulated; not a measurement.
{"formula": "AgCdVO4", "space_group": "Pnma", "property": "relaxed structure and formation energy", "method": {"name": "r²SCAN", "program": "dft", "known_error": "On oxides and halides in our tests, it missed measured formation enthalpies by 0.07 eV per atom and volumes by 1% on average. Its competing phases and elements may have used one too. Put on one zero, their energies agreed within 0.13 meV per atom in nine of ten, but about one magnetic run in fifty ended in another state."}, "notes": ["A learned potential took the relaxation's first steps, and DFT finished it. No distortion of lower symmetry was looked for, except any that an order of spins or orbitals brings, so the crystal may be unstable against one.", "The hull is built from a list of measured and predicted phases of these elements, in the same method. Most of those were relaxed by a learned potential and then loosely by DFT, which in a few left the potential's cell as it was.", "In our tests the cohesive energies of 22 transition metals missed by 0.4 eV per atom on average, and a compound carries its elements' errors in proportion.", "A label such as O1 counts that element's sites, in the structure's order.", "The formation energy is relative to fcc Ag, hcp Cd, bcc V and O₂ molecules.", "Our list of phases has no other structure of this formula, so none was compared.", "r²SCAN puts Cu's and Ag's filled d levels too high, so such a compound's gap is typically 0.8 to 1.5 eV too narrow, and can close."], "structure": {"cell": {"a": 9.849, "b": 6.988, "c": 5.445}, "sites": [["Ag", "4c", 0.1496, 0.25, 0.4962], ["Cd", "4a", 0, 0, 0], ["V", "4c", 0.3217, 0.25, 0.0106], ["O", "4c", 0.1442, 0.25, 0.0556], ["O", "4c", 0.3744, 0.25, 0.706], ["O", "8d", 0.117, 0.5536, 0.6545]], "relaxed_in": "r²SCAN", "before_relaxation": {"source": "a measured one from the Crystallography Open Database", "space_group": "Pnma", "cell": {"a": 9.786, "b": 6.994, "c": 5.439}, "sites": [["Ag", "4c", 0.1497, 0.25, 0.4942], ["Cd", "4a", 0, 0, 0], ["V", "4c", 0.3208, 0.25, 0.012], ["O", "4c", 0.141, 0.25, 0.0548], ["O", "4c", 0.3733, 0.25, 0.7078], ["O", "8d", 0.1172, 0.5575, 0.6569]]}}, "values": {"formation_energy_eV_per_atom": -1.761, "energy_above_hull_meV_per_atom": 0, "cohesive_energy_eV_per_atom": 4.61, "band_gap_eV": 2.38, "gap_is_direct": false, "least_direct_gap_eV": 2.48, "density_g_per_cm3": 5.94, "volume_Å3_per_atom": 13.38, "magnetic_order": "none", "dimensions_of_bonding": 3, "is_polar": false, "nearest_neighbours_Å": {"V–O": 1.69, "Cd–O": 2.24, "Ag–O": 2.31}, "neighbours": {"Ag": "4 O (2 at 2.31, 1 at 2.40 and 1 at 2.49 Å) [AgO₄, with angles of 87, 112, 119 and 133°]", "Cd": "6 O (2 at 2.24, 2 at 2.27 and 2 at 2.42 Å) [CdO₆ octahedron, angles 80 to 100°]", "V": "4 O (2 at 1.69, 1 at 1.74 and 1 at 1.77 Å) [VO₄ tetrahedron, angles 107 to 115°]", "O1": "1 V at 1.77 Å, 2 Cd at 2.27 Å and 1 Ag at 2.40 Å", "O2": "1 V at 1.74 Å, 2 Cd at 2.42 Å and 1 Ag at 2.49 Å", "O3": "1 V at 1.69 Å, 1 Cd at 2.24 Å and 1 Ag at 2.31 Å"}, "shortest_distances_of_other_pairs_Å": {"Ag–V": 3.14, "Cd–Cd": 3.49, "Ag–Cd": 3.54, "Cd–V": 3.62}, "lowest_mixture_of_other_formulas": [{"formula": "Ag3VO4", "space_group": "C2/c", "share_of_atoms": 0.381, "formation_energy_eV_per_atom": -1.264, "structure_is_from": "the Materials Project"}, {"formula": "Cd2V2O7", "space_group": "C2/m", "share_of_atoms": 0.314, "formation_energy_eV_per_atom": -2.172, "structure_is_from": "the Materials Project"}, {"formula": "Cd9V4O19", "space_group": "P1", "share_of_atoms": 0.305, "formation_energy_eV_per_atom": -1.888, "structure_is_from": "the Materials Project"}], "energy_above_that_mixture_meV_per_atom": -22}, "measured": ["Measured at an unlisted temperature: a = 9.786 Å, b = 6.994 Å and c = 5.439 Å (Zeitschrift für Naturforschung B 50, 703, 1995; COD 2002678). The relaxed volume is 0.7% larger. In the measured cell, the relaxed fractional coordinates put every atom within 0.04 Å of its measured place.", "Measured: volume 13.29 Å³/atom (diffraction)."], "notes_on_the_results": {"notes": ["Through its 4 O, Ag shares corners with 6 Cd and 4 V. Through its 6 O, Cd shares edges with 2 Cd, and corners with 6 Ag and 6 V. Through its 4 O, V shares corners with 4 Ag and 6 Cd.", "The relaxed crystal is itself among the listed phases, one from the Materials Project, and the Materials Project or the COD lists a sample in its space group.", "No moments survive from a start with parallel spins.", "The band gap is indirect, from the zone-boundary point k = (0, 0.5, 0.5) to Γ. The least direct gap lies at Γ. Here k is in the reciprocal axes of the conventional cell."]}, "run_times": {"relaxation_and_ground_state": ["The learned potential PET-OMat, first guess at the structure, which DFT may not use (28 atoms): 7 s on 4 vCPUs (Intel Xeon).", "r²SCAN single point, 2 runs (28 atoms): 19 s (108 k-points) and 26 s (36 k-points, spin-polarised) on 4 vCPUs (AMD EPYC).", "r²SCAN relaxation (28 atoms, 36 k-points, 7 steps): 15 s on 16 vCPUs (AMD EPYC).", "r²SCAN single point with band energies (28 atoms, 36 k-points, bands at 55 k-points): 19 s on 16 vCPUs (Intel Xeon).", "r²SCAN single point with band energies (28 atoms, 36 k-points, bands at 8 k-points): 12 s on 4 vCPUs (AMD EPYC).", "Together these used 13 vCPU-minutes."]}}